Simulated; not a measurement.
{"formula": "Y5IrZn4", "space_group": "P4/mmm", "property": "electric field gradients and quadrupole couplings", "method": {"name": "r²SCAN", "program": "dft", "known_error": "These runs use's own PAW data, which differ from the ground state's."}, "notes": ["The gradients are for atoms at rest. Vzz is the tensor's principal value of largest size. A coupling is the size of eQVzz/h, for the isotope's tabulated quadrupole moment Q (Stone, IAEA, INDC(NDS)-0833, 2021). A site's number counts its element's sites in the structure's order.", "Spin–orbit coupling is left out, which can move the gradients at and beside Ir. In our tests it moved some heavy elements' by next to nothing, and Bi's in Bi₂Se₃ by over half."], "caution": "Some of these results are doubtful; see the notes after them.", "structure": {"cell": {"a": 3.527, "c": 17.714}, "sites": [["Y", "1a", 0, 0, 0], ["Y", "2g", 0, 0, 0.2033], ["Y", "2g", 0, 0, 0.4079], ["Ir", "1d", 0.5, 0.5, 0.5], ["Zn", "2h", 0.5, 0.5, 0.1018], ["Zn", "2h", 0.5, 0.5, 0.3023]], "relaxed_in": "r²SCAN", "starting_structure": "a calculated one from the Alexandria database"}, "values": {"sites": {"Y1": {"Vzz_1e21_V_per_m2": -0.32, "asymmetry": 0.0}, "Y2": {"Vzz_1e21_V_per_m2": 0.0}, "Y3": {"Vzz_1e21_V_per_m2": 0.46, "asymmetry": 0.0}, "Ir": {"Vzz_1e21_V_per_m2": -1.84, "asymmetry": 0.0, "Vzz_axis": "along c", "isotope": "191Ir", "quadrupole_coupling_size_MHz": 36.3, "highest_NQR_line_MHz": 18.1}, "Zn1": {"Vzz_1e21_V_per_m2": null}, "Zn2": {"Vzz_1e21_V_per_m2": 0.8, "asymmetry": 0.0, "isotope": "67Zn", "quadrupole_coupling_size_MHz": 2.35, "highest_NQR_line_MHz": 0.706}}}, "ground_state": {"method": "r²SCAN", "program": "dft", "energy_above_hull_meV_per_atom": 27, "magnetic_order": "none"}, "notes_on_the_results": {"notes": ["In 10²¹ V/m², Vzz comes out as −0.12 (asymmetry 0.00) at Zn1. That isn't given as a value, since it changes much with the k-points.", "At Ir, a coarser mesh of k-points changes the gradient by 14%.", "By Löwdin's projections in the DFT code, Ir's d orbitals hold 8.17 electrons, and dxy + dx²−y² − (dxz + dyz)/2 − dz² is +0.02, with z along the axis of Vzz. These counts move charge from anions to cations, so they compare only between sites with like neighbours, and to about 0.03 electron. A positive imbalance makes Vzz more positive, but uneven p orbitals, which aren't counted, often outweigh it.", "At Y2, Vzz is under 0.005 in size, and is counted as zero.", "The gradient at Ir is less sure than the known error says.", "At Y1, Y3 and Zn2, a coarser mesh of k-points may change the gradient by up to a quarter, or by 0.04 × 10²¹ V/m² where it is small."]}, "run_times": {"this_property": ["r²SCAN single point with electric field gradients (10 atoms, 1,734 k-points): 1.7 min on 4 vCPUs (Intel Xeon).", "r²SCAN single point with electric field gradients on a coarser k-mesh as a check (10 atoms, 900 k-points): 44 s on 4 vCPUs (Intel Xeon).", "r²SCAN single point (10 atoms, 392 k-points): 29 s on 4 vCPUs (AMD EPYC).", "Together these used 12 vCPU-minutes."]}}